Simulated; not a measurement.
{"formula": "YAg3Co4O12", "space_group": "Im-3", "property": "band gap under pressure", "method": {"name": "r²SCAN+U (U = 2.3 eV on Co), from cells of slightly less and more volume with the shape and atoms relaxed, at 0 K", "program": "dft", "known_error": "In our tests of r²SCAN on nine mostly stiff crystals without moments, the gap's dE/d ln V was on average 1.0 eV from the measured one and its dE/dP 7 meV per GPa, though a soft crystal's error per GPa can be many times that."}, "notes": ["The remaining notes are on the crystal's structure and ground state.", "In a compound of low-spin Fe, Co or Ni without moments, the gap in r²SCAN+U can be too wide as well as too narrow."], "values": {"gap_slope_with_pressure_meV_per_GPa": 5.7, "gap_slope_with_log_volume_eV": -1.32, "least_direct_gap_slope_with_log_volume_eV": -1.15, "hydrostatic_bulk_modulus_GPa": 232}, "structure": {"cell": {"a": 7.279}, "sites": [["Ag", "6b", 0, 0.5, 0.5], ["Y", "2a", 0, 0, 0], ["Co", "8c", 0.25, 0.25, 0.25], ["O", "24g", 0, 0.1805, 0.2915]], "relaxed_in": "r²SCAN+U (U = 2.3 eV on Co)", "starting_structure": "a calculated one from the Open Quantum Materials Database"}, "ground_state": {"method": "r²SCAN+U", "program": "dft", "energy_above_hull_meV_per_atom": 35, "band_gap_eV": 1.35, "magnetic_order": "none"}, "notes_on_the_results": {"notes": ["With 2% less and more volume (steps of 0.02 in ln V), and the shape and atoms relaxed, the pressure changes by +4.86 and −4.43 GPa, which is a bulk modulus of 232 GPa.", "The r²SCAN+U gap changes by +25 meV when squeezed and by −28 meV when stretched, so dE/d ln V is −1.32 eV and dE/dP is 5.7 meV per GPa.", "The least direct gap changes by +23 meV when squeezed and by −23 meV when stretched, so its dE/d ln V is −1.15 eV and its dE/dP is 4.9 meV per GPa."]}, "run_times": {"this_property": ["r²SCAN+U relaxation in a fixed cell, 6 runs (20 atoms, 192 k-points): from 8 s (1 step) to 31 s (3 steps) on 16 vCPUs (Intel Xeon), summing to 1.9 min.", "r²SCAN+U single point with band energies, 3 runs (20 atoms, 192 k-points): from 9 s (bands at 43 k-points) to 20 s (bands at 44 k-points) on 16 vCPUs, summing to 39 s.", "Together these used 40 vCPU-minutes."]}}